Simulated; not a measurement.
{"formula": "NaVF4", "space_group": "P2_1/c", "property": "altermagnetism and spin splitting", "method": {"name": "r²SCAN+U (U = 1 eV on V)", "program": "dft", "known_error": "Its classing of a given order agreed with a second analysis for all 137 antiferromagnets in our tests, so it is as sure as the calculated order and structure."}, "notes": ["The remaining notes are on the crystal's structure and ground state.", "In our tests on five chlorides and bromides, the gap in r²SCAN with a U was up to 1.5 eV too narrow. We have tested no fluoride, whose gap may be several eV too narrow.", "r²SCAN+U can choose the wrong magnetic order, or give one to a crystal that really has none."], "structure": {"cell": {"a": 7.836, "b": 5.285, "c": 7.549, "beta": 100.88}, "sites": [["Na", "4e", 0.1413, 0.216, 0.3839], ["V", "4e", 0.3281, 0.7421, 0.1978], ["F", "4e", 0.1254, 0.545, 0.1887], ["F", "4e", 0.1931, 0.0243, 0.1178], ["F", "4e", 0.3271, 0.6274, 0.9464], ["F", "4e", 0.4572, 0.066, 0.7969]], "relaxed_in": "r²SCAN+U (U = 1 eV on V)", "starting_structure": "a calculated one from the Materials Project"}, "values": {"is_altermagnet": false, "largest_spin_moment_within_a_sphere_μB": 1.49, "best_other_order_less_best_altermagnet_meV_per_magnetic_atom": -2.0}, "ground_state": {"method": "r²SCAN+U", "program": "dft", "energy_above_hull_meV_per_atom": 0, "magnetic_order": "antiferromagnetic"}, "notes_on_the_results": {"notes": ["In the calculated order, spins are parallel out to 3.75 Å, and opposed in all of the V–V pairs at 3.78 Å and in all at 5.08 Å. The real crystal's pattern can be another.", "It isn't an altermagnet, since an inversion takes one spin's atoms to the other's, which makes the two spins' bands the same at every k-point. Of the orders that were searched, the best altermagnet lies 2 meV per V higher. That compares the best order of each sort on the structure and k-points of the search's rougher runs, and so leaves out what each gains by relaxing."]}}